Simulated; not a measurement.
{"formula": "RhIr2Cu", "space_group": "C2/m", "property": "optical response and colour of a metal", "method": {"name": "r²SCAN", "program": "dft", "known_error": "In our tests on 21 metals, its reflectance near 633 nm missed the measured one by 4 percentage points in the median, but by 19 to 28 in copper, TiN and AuAl₂, and in an earlier test by 38 in VN."}, "notes": ["The spectrum is that of independent particles, without local fields or spin–orbit coupling. The free electrons' damping isn't calculated, but taken as 0.1 eV. The transitions between bands are smeared by 0.1 eV, and their lifetimes, which would smooth peaks and dips, are left out.", "A reflectance is a flat surface's at normal incidence, and the colour is that of its mirror reflection in daylight. They and ε are means over polarisations. The film is free-standing and has that mean ε, and the sunlight is AM1.5G. The sphere is far smaller than the wavelength, and a value for a range is a mean over photon energy.", "r²SCAN puts the filled d bands of Cu too high, so any transitions from them begin too low, in a true metal by some tenths of an eV.", "The lowest plasmon is taken as the first energy at which ε₁ rises through zero with an ε₂ under 2, or under 5 if that zero is sharp."], "values": {"unscreened_plasma_energy_of_free_electrons_eV": 6.12, "least_unscreened_plasma_energy_over_polarisations_eV": 3.66, "polarisation_of_plasmon_and_onset": "in the direction in which the crystal conducts best", "lowest_plasmon_eV": null, "interband_onset_eV": null, "reflectance_percent": {"450 nm": 71, "550 nm": 75, "633 nm": 77, "650 nm": 77}, "permittivity_at_633_nm": {"ε1": -26, "ε2": 32}, "interband_ε2": {"0.5 eV": 134, "0.75 eV": 130, "1 eV": 104, "1.25 eV": 81, "1.5 eV": 53, "2 eV": 31, "3 eV": 16, "5 eV": 6.0}, "plasmonic_quality_−ε1/ε2_at_633_nm": 0.81, "colour_CIELAB": {"L*": 89, "a*": 0, "b*": 3, "C*": 3}, "sunlight_absorbed_by_an_opaque_piece_percent": 22, "daylight_through_a_10_nm_film_percent": 12, "width_of_hyperbolic_range_eV": 0.0, "absorption_of_a_small_sphere_in_water_um2_per_um3": {"400 to 700 nm": 9.0, "700 to 1350 nm": 1.7}, "mean_interband_ε2_from_800_to_2500_nm": 101}, "structure": {"cell": {"a": 8.812, "b": 2.699, "c": 4.628, "beta": 100.29}, "sites": [["Rh", "2a", 0, 0, 0], ["Ir", "4i", 0.2515, 0, 0.747], ["Cu", "2d", 0, 0.5, 0.5]], "relaxed_in": "r²SCAN", "starting_structure": "a calculated one from the Alexandria database"}, "ground_state": {"method": "r²SCAN", "program": "dft", "energy_above_hull_meV_per_atom": 49, "magnetic_order": "none"}, "notes_on_the_results": {"notes": ["The free electrons' plasma energy is 6.12 eV (7.4 along b, 6.7 nearly perpendicular to the ab plane and 3.7 at 4° from a). The plasmon is given for light polarised in the direction in which the crystal conducts best. That polarisation's ε₁ first rises through zero at 7.73 eV, but with an ε₂ of 3.6 that is too damped to count as a plasmon. With such a loss a zero counts only if its width is under a fifth of its energy, and this one's width is 4.97 eV. That polarisation has no plasmon up to 24 eV.", "For light polarised in the direction in which the crystal conducts best, the ε₂ of the transitions between bands is already over 1 at 0.3 eV, the lowest energy that is looked at, so no onset is given.", "At 633 nm, depending on the polarisation, the reflectance runs from 75 to 79%, a contrast of 4 points.", "The absorption of a small sphere of it in water has no strong, clear peak between 0.5 and 5 eV, but rises to 83 μm² per μm³ by 5 eV. The sphere's plasmon needs ε₁ near −3.5 and a small ε₂.", "From 0.3 eV, the lowest energy that is looked at, to 1.12 eV, ε₁ is negative for one polarisation and positive for another, and that is the widest of several such stretches. But to count as hyperbolic it has to be larger in size than ε₂ in both, and no such range is 0.05 eV wide. Within that stretch it comes nearest at 0.52 eV, where ε is −116 + 168i along b and 80 + 129i at 4° from a."]}, "run_times": {"this_property": ["r²SCAN single point with independent-particle optics (4 atoms, 1,024 k-points, 70 bands, k·p interpolation between the k-points): 98 s on 4 vCPUs (AMD EPYC)."]}}